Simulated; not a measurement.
{"formula": "Ag4Zn2In", "space_group": "P1", "property": "plasma frequency and Fermi velocity", "method": {"name": "r²SCAN", "program": "The DFT code and BoltzTraP2 26.3.1", "known_error": "In our tests on 28 metals, its plasma frequencies missed the measured ones by 13% in the median and were mostly too high, most of all in the magnets Fe and FeSn, at 1.7 and 2.6 times the measured."}, "notes": ["BoltzTraP2 interpolated the bands from 10202 irreducible k-points. The sums over the Fermi surface are at 300 K, without spin–orbit coupling. The plasma frequency is Drude's, unscreened. All electrons are taken to have one mean free path λ, which isn't calculated. Correlations that make electrons heavier are left out."], "values": {"plasma_frequency_eV": 6.87, "rms_fermi_velocity_1e5_m_per_s": 10.5, "resistivity_times_mean_free_path_1e-16_ohm_m2": 11.6, "lowest_plasma_frequency_eV": 6.48, "highest_plasma_frequency_eV": 7.26, "resistivity_times_mean_free_path_along_best_axis_1e-16_ohm_m2": 10.5, "resistivity_times_mean_free_path_along_worst_axis_1e-16_ohm_m2": 12.8}, "structure": {"cell": {"a": 5.496, "b": 6.849, "c": 7.491, "alpha": 65.32, "beta": 70.13, "gamma": 76.03}, "sites": [["Ag", "1a", 0, 0, 0], ["Ag", "1a", 0.0306, 0.178, 0.269], ["Ag", "1a", 0.1234, 0.5781, 0.2892], ["Ag", "1a", 0.2773, 0.1274, 0.5737], ["Ag", "1a", 0.4682, 0.898, 0.1268], ["Ag", "1a", 0.5954, 0.4804, 0.4168], ["Ag", "1a", 0.8443, 0.4415, 0.712], ["Ag", "1a", 0.9053, 0.6195, 0.9728], ["Zn", "1a", 0.1872, 0.7556, 0.5442], ["Zn", "1a", 0.2996, 0.347, 0.8283], ["Zn", "1a", 0.4069, 0.7127, 0.8503], ["Zn", "1a", 0.7063, 0.8429, 0.4286], ["In", "1a", 0.5539, 0.2945, 0.1388], ["In", "1a", 0.7413, 0.0472, 0.6974]], "relaxed_in": "r²SCAN", "starting_structure": "a calculated one from the Alexandria database"}, "ground_state": {"method": "r²SCAN", "program": "dft", "energy_above_hull_meV_per_atom": 35, "magnetic_order": "none"}, "notes_on_the_results": {"notes": ["The plasma frequency is 7.26 eV at 3° from the normal to the ac plane, 6.85 at 6° from [101] and 6.48 at 13° from [10−1], with a root mean square of 6.87. On their own k-mesh, these sums have 0.28 states per eV and atom at the Fermi level.", "The resistivity times λ is 10.5 × 10⁻¹⁶ Ω m² at 13° from the normal to the ac plane, 11.7 at 11° from [111] and 12.8 at 23° from [10−1], with a harmonic mean of 11.6."]}, "run_times": {"this_property": ["r²SCAN single point with band energies, 26 runs (14 atoms, 175 k-points): from 40 s (bands at 487 k-points) to 2.8 min (bands at 613 k-points) on 16 vCPUs, summing to 45 min.", "BoltzTraP2, band interpolation and Boltzmann transport, 3 runs (14 atoms, 6 bands): from 9 s (164 irreducible k-points) to 25 s (1,226 irreducible k-points) on 4 vCPUs (AMD EPYC), summing to 48 s.", "BoltzTraP2, band interpolation and Boltzmann transport, 2 runs (14 atoms, 6 bands): 48 s (3,674 irreducible k-points) and 4.1 min (10,202 irreducible k-points) on 32 vCPUs.", "Together these used 15 vCPU-hours."]}}